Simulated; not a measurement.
{"formula": "YPt2Al2", "space_group": "P4/nmm", "property": "optical response and colour of a metal", "method": {"name": "r²SCAN", "program": "dft", "known_error": "In our tests on 21 metals, its reflectance near 633 nm missed the measured one by 4 percentage points in the median, but by 19 to 28 in copper, TiN and AuAl₂, and in an earlier test by 38 in VN."}, "notes": ["The spectrum is that of independent particles, without local fields or spin–orbit coupling. The free electrons' damping isn't calculated, but taken as 0.1 eV. The transitions between bands are smeared by 0.1 eV, and their lifetimes, which would smooth peaks and dips, are left out.", "A reflectance is a flat surface's at normal incidence, and the colour is that of its mirror reflection in daylight. They and ε are means over polarisations. The film is free-standing and has that mean ε, and the sunlight is AM1.5G. The sphere is far smaller than the wavelength, and a value for a range is a mean over photon energy.", "The lowest plasmon is taken as the first energy at which ε₁ rises through zero with an ε₂ under 2, or under 5 if that zero is sharp. The strongest peak of energy loss can lie far higher. Over 8 eV ε₁ often grazes zero, so the plasmon can be many eV wide, and another zero could have counted. Its energy hasn't been tested against measurement."], "values": {"unscreened_plasma_energy_of_free_electrons_eV": 4.16, "least_unscreened_plasma_energy_over_polarisations_eV": 2.75, "polarisation_of_plasmon_and_onset": "across c", "lowest_plasmon_eV": 16.22, "interband_onset_eV": null, "reflectance_percent": {"450 nm": 43, "550 nm": 58, "633 nm": 63, "650 nm": 63}, "permittivity_at_633_nm": {"ε1": -8.8, "ε2": 14}, "interband_ε2": {"0.5 eV": 96, "0.75 eV": 55, "1 eV": 38, "1.25 eV": 28, "1.5 eV": 23, "2 eV": 13, "3 eV": 7.5, "5 eV": 8.1}, "plasmonic_quality_−ε1/ε2_at_633_nm": 0.65, "colour_CIELAB": {"L*": 81, "a*": -2, "b*": 14, "C*": 14}, "sunlight_absorbed_by_an_opaque_piece_percent": 37, "daylight_through_a_10_nm_film_percent": 36, "width_of_hyperbolic_range_eV": 0.0, "absorption_of_a_small_sphere_in_water_um2_per_um3": {"400 to 700 nm": 26, "700 to 1350 nm": 5.1}, "mean_interband_ε2_from_800_to_2500_nm": 43}, "structure": {"origin_choice": 2, "cell": {"a": 4.143, "c": 10.592}, "sites": [["Y", "2c", 0.25, 0.25, 0.2539], ["Pt", "2a", 0.75, 0.25, 0], ["Pt", "2c", 0.25, 0.25, 0.6374], ["Al", "2b", 0.75, 0.25, 0.5], ["Al", "2c", 0.25, 0.25, 0.8683]], "relaxed_in": "r²SCAN", "starting_structure": "a calculated one from the Alexandria database"}, "ground_state": {"method": "r²SCAN", "program": "dft", "energy_above_hull_meV_per_atom": 8, "magnetic_order": "none"}, "notes_on_the_results": {"notes": ["The free electrons' plasma energy is 4.16 eV (4.7 across c and 2.8 along c). The plasmon is given for light polarised across c, where the crystal conducts best. That polarisation's ε₁ first rises through zero at 3.41 eV, but with an ε₂ of 7.2 that is too damped to count as a plasmon. The lowest zero that is sharp, or has little loss, is the plasmon at 16.22 eV. By axis, the lowest plasmons are: none under 8 eV (a zero at 3.41 eV is too damped) across c and 2.84 eV (a zero at 0.26 eV is too damped) along c.", "Up to 8 eV, the mean ε₂ of the transitions between bands has a local peak of 9.8 at 4.4 eV. For light polarised across c, the ε₂ of the transitions between bands is already over 1 at 0.3 eV, the lowest energy that is looked at, so no onset is given. A clear window, in which it stays under 1 just above the plasmon, is looked for only where the plasmon lies under 5 eV.", "At 633 nm, by axis, ε is −5.6 + 14i across c and −15 + 13i along c. Depending on the polarisation, it reflects 57% across c and 74% along c, a contrast of 17 points.", "Between 0.5 and 5 eV, a small sphere of it in water absorbs with its most prominent peak at 2.67 eV, where its cross-section for each volume is 41 μm² per μm³ and ε is −2.6 + 4.0i for the polarisation that absorbs most. By 5 eV that cross-section has risen further, to 60. The sphere's plasmon needs ε₁ near −3.5 and a small ε₂.", "From 2.84 eV to 3.40 eV, ε₁ is negative for one polarisation and positive for another, and that is the widest of several such stretches. But to count as hyperbolic it has to be larger in size than ε₂ in both, and no such range is 0.05 eV wide. Within that stretch it comes nearest at 2.90 eV, where ε is −1.8 + 9.4i across c and 0.83 + 4.1i along c."]}, "run_times": {"this_property": ["r²SCAN single point with independent-particle optics (10 atoms, 324 k-points, 162-point k-mesh for the optics, 140 bands, k·p interpolation between the k-points): 89 s on 4 vCPUs (AMD EPYC)."]}}